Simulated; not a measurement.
{"formula": "HfTi2Rh", "space_group": "P4/mmm", "property": "relaxed structure and formation energy", "method": {"name": "r²SCAN", "program": "dft", "known_error": "On alloys and other crystals with few anions or none in our tests, it missed measured formation enthalpies by 0.05 eV per atom and volumes by 1.5% on average. Its competing phases and elements may have used any of our builds. Put on one zero, their energies agreed within 0.13 meV per atom in nine of ten, but about one magnetic run in fifty ended in another state."}, "notes": ["A learned potential took the relaxation's first steps, and DFT finished it. No distortion of lower symmetry was looked for, except any that an order of spins or orbitals brings, so the crystal may be unstable against one.", "The values with spin–orbit coupling rest on a further run, with no atom moved. All the others leave it out.", "The hull is built from a list of measured and predicted phases of these elements, in the same method. Most of those were relaxed by a learned potential and then loosely by DFT, which in a few left the potential's cell as it was.", "In our tests the cohesive energies of 22 transition metals missed by 0.4 eV per atom on average, and a compound carries its elements' errors in proportion.", "The states at the Fermi level are averaged over about 0.1 eV.", "The formation energy is relative to hcp Hf, ω-Ti (lower in r²SCAN than its usual form) and fcc Rh.", "Our list of phases has no other structure of this formula, so none was compared."], "structure": {"cell": {"a": 3.108, "c": 7.03}, "sites": [["Hf", "1a", 0, 0, 0], ["Ti", "2h", 0.5, 0.5, 0.281], ["Rh", "1b", 0, 0, 0.5]], "relaxed_in": "r²SCAN", "before_relaxation": {"source": "a calculated one from the Alexandria database", "space_group": "P4/mmm", "cell": {"a": 3.13, "c": 7.011}, "sites": [["Hf", "1a", 0, 0, 0], ["Ti", "2h", 0.5, 0.5, 0.28], ["Rh", "1b", 0, 0, 0.5]]}}, "values": {"formation_energy_eV_per_atom": -0.42, "energy_above_hull_meV_per_atom": 85, "cohesive_energy_eV_per_atom": 5.71, "band_gap_eV": 0.0, "states_at_fermi_level_per_eV_per_atom": 1.11, "unenhanced_sommerfeld_coefficient_mJ_per_K2_per_mol_of_atoms": 2.61, "density_g_per_cm3": 9.22, "volume_Å3_per_atom": 16.98, "magnetic_order": "none", "formation_energy_with_spin_orbit_eV_per_atom": -0.425, "band_gap_with_spin_orbit_eV": 0.0, "states_at_fermi_level_with_spin_orbit_per_eV_per_atom": 1.05, "dimensions_of_bonding": 3, "is_polar": false, "nearest_neighbours_Å": {"Ti–Rh": 2.68, "Hf–Ti": 2.96}, "neighbours": {"Hf": "8 Ti at 2.96 Å and 4 Hf at 3.11 Å", "Ti": "4 Rh at 2.68 Å, 4 Hf at 2.96 Å and 5 Ti (1 at 3.08 and 4 at 3.11 Å)", "Rh": "8 Ti at 2.68 Å and 4 Rh at 3.11 Å"}, "shortest_distances_of_other_pairs_Å": {"Hf–Rh": 3.52}, "lowest_mixture_of_other_formulas": [{"formula": "Hf2Ti3Rh", "space_group": "R-3m", "share_of_atoms": 0.545, "formation_energy_eV_per_atom": -0.351, "structure_is_by_analogy": true}, {"formula": "Ti2Rh", "space_group": "I4/mmm", "share_of_atoms": 0.273, "formation_energy_eV_per_atom": -0.667, "structure_is_from": "the Materials Project"}, {"formula": "Hf3Ti2Rh3", "space_group": "P6_3/mcm", "share_of_atoms": 0.182, "formation_energy_eV_per_atom": -0.724, "structure_is_by_analogy": true}], "energy_above_that_mixture_meV_per_atom": 85}, "notes_on_the_results": {"notes": ["No lower state came from starting with parallel or opposed spins."]}, "run_times": {"relaxation_and_ground_state": ["The learned potential PET-MAD, first guess at the structure, which DFT may not use (4 atoms): 15 s on 4 vCPUs (AMD EPYC).", "r²SCAN single point, 17 runs: from 6 s (4 atoms, 512 k-points, light settings) to 32 s (8 atoms, 256 k-points, spin-polarised, light settings) on 4 vCPUs (Intel Xeon), summing to 4.5 min.", "r²SCAN relaxation (4 atoms, 576 k-points, 5 steps): 15 s on 4 vCPUs (Intel Xeon).", "r²SCAN relaxation (4 atoms, 3,072 k-points, 5 steps): 12 s on 16 vCPUs (Intel Xeon).", "r²SCAN single point with band energies (4 atoms, 648 k-points, bands at 286 k-points): 14 s on 4 vCPUs (Intel Xeon).", "r²SCAN single point with density of states (4 atoms, 2,000 k-points): 22 s on 4 vCPUs (Intel Xeon).", "r²SCAN+SOC single point with density of states (4 atoms, 2,000 k-points): 23 s on 16 vCPUs (Intel Xeon).", "Together these used 32 vCPU-minutes."]}}